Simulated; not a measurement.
{"formula": "Sc2MgRh2", "space_group": "P4/mbm", "property": "Bader charges", "method": {"name": "r²SCAN, with Bader's analysis of the density", "program": "our DFT code", "known_error": "In our tests on over 100 crystals, our DFT code's and VASP's mean charges of an element differed by 0.01 e in the median, and by about 0.3 e at most, in perchlorates, where our DFT code's match a calculation with all the electrons."}, "notes": ["A Bader charge is not an oxidation state: in a salt it's usually smaller, and in an alloy it also counts how the atoms share the space.", "Our own script averages the atoms' charges, and gives any maximum of the density on a bond between two like atoms of a non-metal or metalloid to those atoms.", "Electrons between the atoms, as in an electride, count as an atom's unless the density has a maximum there."], "structure": {"cell": {"a": 7.524, "c": 3.188}, "sites": [["Sc", "4g", 0.1521, 0.6521, 0], ["Mg", "2b", 0, 0, 0.5], ["Rh", "4h", 0.3541, 0.8541, 0.5]], "relaxed_in": "r²SCAN", "starting_structure": "a calculated one from the Alexandria database"}, "values": {"mean_charges_e": {"Sc": 1.53, "Mg": 1.36, "Rh": -2.21}, "mean_basin_volumes_Å3": {"Sc": 10.9, "Mg": 8.5, "Rh": 29.9}}, "ground_state": {"method": "r²SCAN", "program": "our DFT code", "energy_above_hull_meV_per_atom": 95, "magnetic_order": "none"}, "run_times": {"this_property": ["Our DFT code, r²SCAN single point with Bader charges (10 atoms, 500 k-points): 23 s on 4 vCPUs (AMD EPYC)."]}}